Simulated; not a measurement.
{"formula": "AgGaCr2O8", "space_group": "P-3", "property": "electronic permittivity and Born charges", "method": {"name": "HSE06 perturbation theory, with the ions held, on the structure from r²SCAN", "program": "dft", "known_error": "In our tests of HSE06 on 19 crystals without moments, the electronic permittivity was typically 2% from the measured one, and at worst 35% too low."}, "notes": ["The indices and the reflectance, at normal incidence, hold well below the gap and above the vibrations, and the polarisability is by Clausius and Mossotti's relation. A single permittivity is a mean over directions, and the single index and the reflectance follow from the mean electronic permittivity. The principal indices are listed lowest first, and the birefringence is their spread.", "Tensors have x along a and y in the plane of a and b, and a Born tensor is that of the atom at its site's listed position, with a row for each direction of the field. An element's sites are numbered in the structure's order.", "The remaining notes are on the crystal's structure and ground state.", "The gap in r²SCAN is typically 20 to 30% too narrow, by our tests."], "caution": "Some of these results are doubtful; see the notes after them.", "structure": {"cell": {"a": 5.405, "c": 6.358}, "sites": [["Ag", "1a", 0, 0, 0], ["Ga", "1b", 0, 0, 0.5], ["Cr", "2d", "1/3", "2/3", 0.2324], ["O", "2d", "1/3", "2/3", 0.9832], ["O", "6g", 0.1434, 0.33, 0.3134]], "relaxed_in": "r²SCAN", "starting_structure": "a calculated one from the Alexandria database"}, "values": {"electronic_permittivity": 3.85, "refractive_index": 1.96, "principal_refractive_indices": [1.836, 2.023, 2.023], "birefringence": 0.188, "reflectance_below_the_gap": 0.106, "electronic_polarisability_Å3_per_formula_unit": 18.7, "electronic_permittivity_tensor": [[4.09, 0, 0], [0, 4.09, 0], [0, 0, 3.37]], "born_charges_e": [{"site": "Ag", "mean": 1.46, "tensor": [[1.6, 0.04, 0], [-0.04, 1.6, 0], [0, 0, 1.16]]}, {"site": "Ga", "mean": 5.07, "tensor": [[5.31, 0.31, 0], [-0.31, 5.31, 0], [0, 0, 4.59]]}, {"site": "Cr", "mean": 3.61, "tensor": [[4.08, -0.13, 0], [0.13, 4.08, 0], [0, 0, 2.65]]}, {"site": "O1", "mean": -0.9, "tensor": [[-0.38, -0.01, 0], [0.01, -0.38, 0], [0, 0, -1.94]]}, {"site": "O2", "mean": -1.99, "tensor": [[-0.83, -0.12, 0.02], [-0.1, -3.95, 1.08], [0.01, 0.87, -1.2]]}]}, "ground_state": {"method": "r²SCAN", "program": "dft", "energy_above_hull_meV_per_atom": 22, "magnetic_order": "none"}, "notes_on_the_results": {"notes": ["The structure's stability wasn't tested in HSE06. In r²SCAN a vibration at Γ is imaginary, at 89i cm⁻¹."]}, "run_times": {"this_property": ["HSE06 single point (12 atoms, 36 k-points): 6 s on 16 vCPUs (AMD EPYC).", "HSE06 DFPT permittivity and Born charges with their ground state (12 atoms, 36 k-points, further k-points of its own for the field's response): 63 s on 16 vCPUs (Intel Xeon).", "Together these used 18 vCPU-minutes."]}}